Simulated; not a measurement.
{"formula": "Ag8Ga2Sn", "space_group": "Imm2", "property": "optical response and colour of a metal", "method": {"name": "r²SCAN", "program": "dft", "known_error": "In our tests on 21 metals, its reflectance near 633 nm missed the measured one by 4 percentage points in the median, but by 19 to 28 in copper, TiN and AuAl₂, and in an earlier test by 38 in VN."}, "notes": ["The spectrum is that of independent particles, without local fields or spin–orbit coupling. The free electrons' damping isn't calculated, but taken as 0.1 eV. The transitions between bands are smeared by 0.1 eV, and their lifetimes, which would smooth peaks and dips, are left out.", "A reflectance is a flat surface's at normal incidence, and the colour is that of its mirror reflection in daylight. They and ε are means over polarisations. The film is free-standing and has that mean ε, and the sunlight is AM1.5G. The sphere is far smaller than the wavelength, and a value for a range is a mean over photon energy. The dip is the lowest clear local minimum from 390 to 750 nm, and its place is only rough.", "r²SCAN puts the filled d bands of Ag too high, so any transitions from them begin too low, in a true metal by some tenths of an eV.", "The lowest plasmon is taken as the first energy at which ε₁ rises through zero with an ε₂ under 2, or under 5 if that zero is sharp. The strongest peak of energy loss can lie far higher. Over 8 eV ε₁ often grazes zero, so the plasmon can be many eV wide, and another zero could have counted. Its energy hasn't been tested against measurement.", "The remaining notes are on the crystal's structure and ground state.", "r²SCAN puts grey tin, the reference for Sn, about 0.1 eV per atom too far below white tin, the metal (against the real difference in Mehl et al., arXiv:2010.07168). So a metal's formation energy can be about 0.1 eV too high for each Sn atom, as our fit to measured intermetallics also finds, with a wide scatter. That changes its energy above the hull only where elemental Sn is a competing phase."], "values": {"unscreened_plasma_energy_of_free_electrons_eV": 5.88, "least_unscreened_plasma_energy_over_polarisations_eV": 5.01, "polarisation_of_plasmon_and_onset": "along a", "lowest_plasmon_eV": 10.42, "interband_onset_eV": null, "reflectance_percent": {"450 nm": 68, "550 nm": 56, "633 nm": 67, "650 nm": 71}, "permittivity_at_633_nm": {"ε1": -9.6, "ε2": 10}, "dip_in_reflectance": {"wavelength_nm": 560, "reflectance_percent": 55}, "interband_ε2": {"0.5 eV": 135, "0.75 eV": 61, "1 eV": 41, "1.25 eV": 23, "1.5 eV": 15, "2 eV": 9.7, "3 eV": 8.2, "5 eV": 4.0}, "plasmonic_quality_−ε1/ε2_at_633_nm": 0.97, "colour_CIELAB": {"L*": 81, "a*": 7, "b*": -7, "C*": 10}, "sunlight_absorbed_by_an_opaque_piece_percent": 25, "daylight_through_a_10_nm_film_percent": 30, "width_of_hyperbolic_range_eV": 0.0, "absorption_of_a_small_sphere_in_water_um2_per_um3": {"400 to 700 nm": 18, "700 to 1350 nm": 2.8}, "mean_interband_ε2_from_800_to_2500_nm": 46}, "structure": {"cell": {"a": 4.475, "b": 13.255, "c": 6.697}, "sites": [["Ag", "2a", 0, 0, 0], ["Ag", "2b", 0, 0.5, 0.2287], ["Ag", "4d", 0, 0.1661, 0.7181], ["Ag", "4d", 0, 0.1945, 0.1837], ["Ag", "4d", 0, 0.3609, 0.9127], ["Ga", "4d", 0, 0.3456, 0.4776], ["Sn", "2a", 0, 0, 0.4267]], "relaxed_in": "r²SCAN", "starting_structure": "a calculated one from the Alexandria database"}, "ground_state": {"method": "r²SCAN", "program": "dft", "energy_above_hull_meV_per_atom": 50, "magnetic_order": "none"}, "notes_on_the_results": {"notes": ["The free electrons' plasma energy is 5.88 eV (6.5 along a, 5.0 along b and 6.1 along c). The plasmon is given for light polarised along a, where the crystal conducts best. That polarisation's ε₁ first rises through zero at 8.00 eV, but with an ε₂ of 2.3 that is too damped to count as a plasmon. With such a loss a zero counts only if its width is under a fifth of its energy, and this one's width is 7.01 eV. The lowest zero that is sharp, or has little loss, is the plasmon at 10.42 eV.", "Up to 8 eV, the mean ε₂ of the transitions between bands has a local peak of 16 at 2.4 eV. For light polarised along a, the ε₂ of the transitions between bands is already over 1 at 0.3 eV, the lowest energy that is looked at, so no onset is given. A clear window, in which it stays under 1 just above the plasmon, is looked for only where the plasmon lies under 5 eV.", "At 633 nm, depending on the polarisation, it reflects 69% along a, 68% along b and 65% along c, a contrast of 4 points.", "Between 0.5 and 5 eV, a small sphere of it in water absorbs with its most prominent peak at 2.09 eV, where its cross-section for each volume is 19 μm² per μm³ and ε is −5.9 + 10i for the polarisation that absorbs most. By 5 eV that cross-section has risen further, to 123. The sphere's plasmon needs ε₁ near −3.5 and a small ε₂.", "The remaining notes are on the crystal's structure and ground state.", "The crystal's relaxation began in space group C2 with 11 atoms in the primitive cell, and ended within 0.03 Å of the higher symmetry of space group Imm2."]}, "run_times": {"this_property": ["r²SCAN single point with independent-particle optics (11 atoms, 320 k-points, 160-point k-mesh for the optics, 157 bands, k·p interpolation between the k-points): 3.4 min on 4 vCPUs (Intel Xeon)."]}}